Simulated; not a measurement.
{"formula": "Pt2AgAu", "space_group": "R-3m", "property": "plasma frequency and Fermi velocity", "method": {"name": "r²SCAN", "program": "The DFT code and BoltzTraP2 26.3.1", "known_error": "In our tests on 28 metals, its plasma frequencies missed the measured ones by 13% in the median and were mostly too high, most of all in the magnets Fe and FeSn, at 1.7 and 2.6 times the measured."}, "notes": ["BoltzTraP2 interpolated the bands from 338 irreducible k-points. The sums over the Fermi surface are at 300 K, without spin–orbit coupling. The plasma frequency is Drude's, unscreened. All electrons are taken to have one mean free path λ, which isn't calculated. Correlations that make electrons heavier are left out."], "caution": "The crystal's structure or ground state is in some doubt; see the notes after the results.", "values": {"plasma_frequency_eV": 7.0, "rms_fermi_velocity_1e5_m_per_s": 8.53, "resistivity_times_mean_free_path_1e-16_ohm_m2": 8.72, "lowest_plasma_frequency_eV": 5.47, "highest_plasma_frequency_eV": 7.65, "resistivity_times_mean_free_path_along_best_axis_1e-16_ohm_m2": 7.23, "resistivity_times_mean_free_path_along_worst_axis_1e-16_ohm_m2": 14.8}, "structure": {"cell": {"a": 2.803, "c": 28.529}, "sites": [["Pt", "6c", 0, 0, 0.2506], ["Ag", "3a", 0, 0, 0], ["Au", "3b", 0, 0, 0.5]], "relaxed_in": "r²SCAN", "starting_structure": "a calculated one from the Alexandria database"}, "ground_state": {"method": "r²SCAN", "program": "dft", "energy_above_hull_meV_per_atom": 20, "magnetic_order": "none"}, "notes_on_the_results": {"notes": ["The plasma frequency is 7.65 eV in the ab plane and 5.47 along c, with a root mean square of 7.00. On their own k-mesh, these sums have 0.42 states per eV and atom at the Fermi level.", "The resistivity times λ is 7.23 × 10⁻¹⁶ Ω m² in the ab plane and 14.8 along c, with a harmonic mean of 8.72.", "The remaining notes are on the crystal's structure and ground state.", "Another structure of this formula, one from our own calculations in space group P2/m, lies 20 meV per atom below the crystal."]}, "run_times": {"this_property": ["r²SCAN single point with band energies, 3 runs (4 atoms, 784 k-points): from 9 s (bands at 140 k-points) to 20 s (bands at 320 k-points) on 4 vCPUs (AMD EPYC), summing to 45 s.", "BoltzTraP2, band interpolation and Boltzmann transport, 2 runs (4 atoms, 7 bands): 14 s (140 irreducible k-points) and 16 s (338 irreducible k-points) on 4 vCPUs (AMD EPYC).", "Together these used 5.0 vCPU-minutes."]}}